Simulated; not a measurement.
{"formula": "BaMo3O10", "space_group": "P2_1/c", "property": "surface energy and band edges", "of": {"face": "(1 0 0)", "termination": "2 O, with O at 0.25 Å beneath it as cut"}, "method": {"name": "r²SCAN on a slab, with HSE06 for the band edges that are marked so", "program": "dft", "known_error": "In our tests on ten faces, ionisation energies were on average 0.4 eV off in HSE06 and 0.8 in r²SCAN, and up to 1.1 and 1.7 too low (MgO), and seven faces' affinities 0.3 and 0.4 eV off on average, and up to 0.9 and 1.2; the surface energy is untested."}, "notes": ["The cut breaks 10.5 Ba–O (2.73 to 2.98 Å) bonds per nm², for the two new faces together.", "The slab is bare and stoichiometric. A learned potential (PET-OMat) chose its cut and starting positions, from which r²SCAN relaxed it, with its middle held. A reconstruction may have been missed.", "The remaining notes are on the crystal's structure and ground state.", "The gap in r²SCAN is typically 20 to 30% too narrow, by our tests."], "values": {"surface_energy_J_per_m2": 0.22, "ionisation_energy_eV": 7.62, "electron_affinity_eV": 4.86, "ionisation_energy_hse06_eV": 8.38, "electron_affinity_hse06_eV": 4.61, "gap_at_face_eV": 2.75, "tensile_surface_stress_averaged_over_directions_N_per_m": 0.3, "outer_atoms_move_out_from_slab_middle_A": {"O": -0.01}}, "structure": {"cell": {"a": 7.063, "b": 7.571, "c": 15.136, "beta": 106.34}, "sites": [["Ba", "4e", 0.1779, 0.1276, 0.3165], ["Mo", "4e", 0.2817, 0.1371, 0.6002], ["Mo", "4e", 0.3296, 0.6474, 0.6348], ["Mo", "4e", 0.3479, 0.6276, 0.4148], ["O", "4e", 0.1068, 0.1468, 0.6607], ["O", "4e", 0.111, 0.6113, 0.6617], ["O", "4e", 0.1464, 0.1297, 0.4877], ["O", "4e", 0.189, 0.6153, 0.3066], ["O", "4e", 0.1961, 0.636, 0.4909], ["O", "4e", 0.3439, 0.6127, 0.1195], ["O", "4e", 0.3663, 0.1205, 0.1149], ["O", "4e", 0.4318, 0.1128, 0.929], ["O", "4e", 0.4332, 0.6394, 0.9157], ["O", "4e", 0.4953, 0.135, 0.7577]], "relaxed_in": "r²SCAN", "starting_structure": "a calculated one from the Materials Project", "slab": {"atoms": 168, "thickness_A": 20.3, "surface_cell": {"a": 7.57, "b": 15.14, "gamma": 90.0}}}, "ground_state": {"method": "r²SCAN", "program": "dft", "energy_above_hull_meV_per_atom": 6, "magnetic_order": "none"}, "notes_on_the_results": {"notes": ["The remaining notes are on the crystal's structure and ground state.", "The crystal's relaxation began in space group P2_1 with 56 atoms in the primitive cell, and ended within 0.03 Å of the higher symmetry of space group P2_1/c."]}, "run_times": {"this_property": ["The learned potential PET-OMat, first guess at the structure, which DFT may not use (56 atoms): 24 s on 4 vCPUs (AMD EPYC).", "The learned potential PET-OMat, screening and relaxations of candidate slabs, 4 runs: from 6.0 min (at most 128 atoms, 1 face) to 15 min (at most 200 atoms, 4 faces) on 16 vCPUs, summing to 41 min.", "r²SCAN relaxation in a fixed cell, 9 runs (cell with vacuum): from 45 s (56 atoms, 9 k-points, 9 steps) to 5.2 min (168 atoms, 6 k-points, 8 steps) on 16 vCPUs (AMD EPYC), summing to 26 min.", "r²SCAN single point, 15 runs: from 18 s (56 atoms, 18 k-points) to 2.5 min (168 atoms, 6 k-points, cell with vacuum) on 16 vCPUs (AMD EPYC), summing to 14 min.", "r²SCAN single point (56 atoms, 4 k-points, cell with vacuum): 37 s on 4 vCPUs (AMD EPYC).", "r²SCAN single point with band energies, 6 runs: from 15 s (56 atoms, 12 k-points, bands at 1 k-point) to 6.4 min (168 atoms, 6 k-points, bands at 14 k-points, cell with vacuum) on 16 vCPUs (AMD EPYC), summing to 19 min.", "HSE06 single point with band energies (56 atoms, 18 k-points, bands at 2 k-points): 83 s on 32 vCPUs (AMD EPYC).", "HSE06 single point, 3 runs (112 atoms, 2 k-points, cell with vacuum): 19 to 72 min each on 32 vCPUs, summing to 2.6 h.", "HSE06 single point (56 atoms, 4 k-points, cell with vacuum): 18 min on 16 vCPUs (AMD EPYC).", "Together these used 116 vCPU-hours.", "These runs were for 5 cuts of its faces together."]}}